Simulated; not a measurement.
{"material": "amorphous SiO₂/largely crystalline HfO₂ with an oxide layer of 75% Ge and 25% Pa", "family": "dipole layers between amorphous silica and largely crystalline hafnia", "design": {"dopant": "Pa", "codopant": "Ge", "share": 75}, "added_cations_1e14_per_cm2": {"Ge": 5.44, "Pa": 1.81}, "method": "Learned potentials made this structure. NEP89 quenched the two films, and PET-MAD relaxed them, and then, with every mass set to 25 u, melted the middle of the stack at 5000 K, held it at 3200 K for 4.5 ps, cooled it to 1400 K in 9 ps and then to 100 K, and relaxed it. r²SCAN at 500 eV (PAW, Γ point, dipole correction) then relaxed it for up to 12 steps, towards 0.12 eV/Å. Atoms tagged 0 stayed where the potentials put them, and those tagged 2 moved as one body. The undoped stacks' and crystalline oxides' values were calculated beforehand in the DFT code, with the same PAW files. A threshold shift is the vacuum step of a blank, which is the same stack with a layer of HfO₂, less this stack's.", "check_against_measurements": "This method missed its check: for six elements, differences between mean shifts were 0.32 V off, where 0.25 was allowed and predicting no change gives 0.44. That supports a large change's direction, and not its size. The other quantities are unchecked. No measured shift was compared for Ge. No measured shift was compared for Pa.", "limits": "There is no silicon channel, gate metal or fixed charge, and the layer was put at the interface by hand. The potentials have no explicit long-range electrostatics. PET-MAD's energies favour large dipoles more than r²SCAN's do, so it probably exaggerates differences between layers. The slab's free faces can set its gap. The melt's height is fixed by an assumed volume for each oxide, which the added thickness mostly repeats.", "note": "This is one small glass. Its step scatters from glass to glass by 0.6 to 1.2 V, depending on the layer, so only the mean of many is a prediction. A state's shares are as the DFT code divides it among the atoms, and another division would give other shares.", "zero_of_the_shifts": "The blank only adds HfO₂ to HfO₂, which should shift nothing, yet its vacuum step lies 0.26 ± 0.05 V from that of the stack with no layer, for an unknown cause. So the zero of these shifts is unsure by about that much, and those from the blank were mostly more negative than the measured ones. This layer's mean shift is negative from the blank and positive from the stack with no layer, so the calculation doesn't show which way it moves a threshold.", "threshold_shift_of_all_cells_V": {"mean": -0.126, "standard_error": 0.066, "cells": 125, "mean_from_the_stack_with_no_layer": 0.135}, "r2SCAN": {"vacuum_step_hafnia_less_silica_eV": -0.415, "slab_gap_eV": 2.541, "highest_filled_state_shares": {"O": 0.95, "Si": 0.0, "Hf": 0.05, "Ge": 0.0, "Pa": 0.0}, "lowest_empty_state_shares": {"O": 0.11, "Si": 0.0, "Hf": 0.01, "Ge": 0.0, "Pa": 0.88}, "threshold_shift_V": -0.501, "largest_force_left_eV_per_angstrom": 0.093, "dopants": {"Ge": {"effective_coordination_number": 4.03, "oxygen_bond_angstrom": 1.758, "share_of_its_oxygens_on_Si": 0.3, "share_of_its_oxygens_on_Hf": 0.61}, "Pa": {"effective_coordination_number": 4.67, "oxygen_bond_angstrom": 2.135, "share_of_its_oxygens_on_Si": 0.0, "share_of_its_oxygens_on_Hf": 0.8}}, "Si_O_Si_bridges": 43, "oxygens_on_one_Si": 10, "O_O_bonds": 0}, "structure_from_the_learned_potentials": {"cell_angstrom": [10.5, 10.5, 30.0], "elements": "O O O O O O O O O O Si O O Si O Si O Si Si Si O O Si O Si Si O O O O O O O O O Si Si Si Si O O O O Si Si Si Si O O O O O O Si O Si Si Si O Si Si O O O Si O O O O O O O O O Hf O O Hf O O O O Hf Hf O Hf Hf O O O O O O O Hf Hf Hf O O O Hf O O O O Hf O O O O O Hf Hf O O O O Hf O O O Hf Hf O O Hf Hf O O O Hf O Hf O O Hf Hf O Hf O Hf O O O O Ge O Ge O O Ge Ge O O O O O O Ge O Pa Pa O O O O O O Ge", "tags": "1111110101100110011011001100011111101000000011001010110101000101010000002122121222221111211211111221122111122212122222112121221122222111112122111111111111111111111111111", "positions_angstrom": [[4.067, 6.372, 11.059], [3.086, 4.096, 10.864], [9.097, 10.478, 10.998], [1.171, 10.448, 10.498], [9.788, 5.259, 11.361], [10.039, 4.735, 13.87], [4.453, 9.65, 7.063], [5.03, 4.643, 15.766], [8.537, 1.467, 6.614], [8.477, 7.27, 10.893], [3.226, 5.304, 11.912], [7.376, 3.233, 5.301], [0.946, 4.693, 7.303], [1.669, 0.418, 11.95], [5.792, 0.133, 10.923], [6.876, 3.673, 9.224], [5.668, 2.308, 6.826], [4.668, 8.312, 14.361], [1.98, 2.942, 10.777], [7.638, 4.477, 6.342], [7.49, 4.787, 10.233], [6.965, 2.129, 9.726], [7.037, 1.801, 6.086], [3.736, 7.984, 9.122], [8.272, 0.98, 15.229], [10.223, 10.243, 9.839], [4.227, 7.091, 6.715], [0.634, 2.072, 6.894], [2.06, 8.692, 7.196], [9.793, 8.89, 12.781], [4.033, 4.878, 13.224], [5.87, 8.098, 10.655], [3.114, 7.727, 14.38], [0.763, 3.299, 11.804], [1.694, 5.66, 12.478], [10.15, 5.696, 7.327], [8.534, 7.914, 12.404], [1.544, 3.213, 7.632], [5.978, 0.838, 9.473], [6.539, 0.26, 5.709], [0.088, 8.867, 9.028], [5.784, 6.479, 8.692], [7.687, 3.846, 7.84], [4.573, 2.698, 7.952], [5.935, 9.256, 11.758], [4.868, 7.142, 9.882], [0.469, 8.68, 7.446], [9.09, 5.178, 6.201], [7.345, 9.002, 12.493], [5.279, 3.87, 8.867], [4.87, 9.1, 12.946], [10.352, 9.984, 6.671], [2.343, 9.713, 12.77], [9.459, 10.497, 12.601], [9.738, 0.863, 8.801], [0.338, 4.723, 12.41], [5.798, 6.813, 7.084], [8.778, 5.797, 10.255], [4.536, 1.378, 8.908], [9.944, 0.983, 7.201], [3.575, 8.362, 7.533], [8.484, 6.853, 13.605], [6.461, 5.6, 6.255], [8.442, 0.712, 13.617], [6.073, 9.755, 6.926], [5.627, 7.007, 14.401], [9.519, 5.755, 8.82], [6.605, 8.215, 6.774], [3.15, 3.108, 7.291], [6.627, 10.364, 8.342], [1.504, 2.949, 9.22], [10.481, 7.232, 6.929], [4.729, 1.361, 22.882], [9.255, 10.442, 16.023], [1.226, 8.082, 24.271], [1.224, 9.336, 22.688], [9.864, 0.286, 21.092], [6.475, 5.497, 23.171], [0.587, 8.117, 15.01], [1.229, 6.61, 22.883], [6.475, 4.123, 24.641], [8.222, 9.338, 22.688], [9.976, 5.499, 23.171], [4.728, 2.83, 24.273], [6.838, 4.639, 13.372], [1.126, 4.108, 20.418], [10.171, 1.268, 19.335], [10.022, 5.222, 21.157], [8.226, 6.613, 22.881], [6.657, 2.994, 20.486], [1.518, 1.992, 20.034], [1.229, 4.085, 22.691], [10.226, 4.849, 16.839], [6.411, 6.445, 17.872], [2.962, 6.622, 19.062], [2.723, 0.538, 19.318], [0.302, 9.534, 16.719], [2.978, 1.683, 24.699], [2.976, 4.124, 24.649], [8.024, 3.706, 18.197], [8.315, 4.306, 20.475], [9.971, 1.684, 24.698], [2.978, 6.934, 24.699], [6.487, 5.434, 20.889], [8.454, 6.086, 19.359], [4.928, 0.679, 16.378], [0.965, 6.152, 19.421], [6.476, 9.374, 24.646], [8.226, 1.366, 22.872], [4.726, 6.613, 22.88], [2.098, 4.035, 18.464], [9.974, 0.248, 23.172], [4.752, 3.938, 20.518], [6.475, 6.932, 24.698], [9.976, 6.934, 24.697], [4.732, 9.337, 22.686], [4.723, 4.085, 22.69], [2.976, 0.248, 23.171], [3.158, 1.27, 17.505], [9.793, 3.056, 20.138], [1.225, 1.361, 22.888], [4.727, 9.098, 20.482], [4.728, 8.082, 24.271], [4.737, 7.053, 19.999], [2.976, 9.375, 24.64], [8.226, 2.832, 24.267], [6.199, 1.404, 19.334], [2.97, 5.069, 20.869], [8.226, 4.09, 22.685], [6.481, 1.681, 24.696], [8.225, 8.082, 24.272], [9.974, 4.126, 24.642], [6.478, 0.245, 23.17], [2.676, 6.475, 17.1], [8.657, 2.559, 15.508], [6.368, 4.56, 17.269], [8.266, 9.655, 20.611], [2.951, 8.587, 19.319], [1.226, 2.834, 24.275], [6.346, 0.092, 21.028], [2.977, 5.496, 23.176], [9.971, 9.375, 24.643], [10.37, 7.588, 17.387], [9.598, 8.444, 19.851], [7.824, 5.078, 15.837], [9.283, 3.368, 16.956], [8.13, 0.603, 19.11], [5.399, 5.282, 14.183], [6.763, 0.716, 15.662], [4.244, 2.16, 19.948], [9.957, 6.995, 19.03], [6.503, 6.704, 19.576], [10.373, 2.174, 17.543], [2.021, 4.312, 15.357], [4.927, 10.345, 18.779], [4.066, 2.132, 15.365], [1.843, 10.21, 15.631], [0.357, 0.798, 12.833], [8.296, 5.221, 14.186], [0.905, 10.343, 18.465], [1.076, 6.047, 15.814], [3.222, 3.321, 16.891], [2.63, 1.643, 11.514], [4.726, 9.363, 15.562], [4.715, 4.654, 18.62], [3.279, 10.417, 21.099], [5.711, 2.363, 17.575], [6.785, 8.308, 20.166], [1.949, 9.058, 14.331]]}, "structure_after_r2SCAN": {"cell_angstrom": [10.5, 10.5, 30.0], "elements": "O O O O O O O O O O Si O O Si O Si O Si Si Si O O Si O Si Si O O O O O O O O O Si Si Si Si O O O O Si Si Si Si O O O O O O Si O Si Si Si O Si Si O O O Si O O O O O O O O O Hf O O Hf O O O O Hf Hf O Hf Hf O O O O O O O Hf Hf Hf O O O Hf O O O O Hf O O O O O Hf Hf O O O O Hf O O O Hf Hf O O Hf Hf O O O Hf O Hf O O Hf Hf O Hf O Hf O O O O Ge O Ge O O Ge Ge O O O O O O Ge O Pa Pa O O O O O O Ge", "tags": "1111110101100110011011001100011111101000000011001010110101000101010000002122121222221111211211111221122111122212122222112121221122222111112122111111111111111111111111111", "positions_angstrom": [[4.163, 6.289, 11.007], [3.297, 3.93, 10.801], [9.302, 10.502, 11.053], [1.312, 10.512, 10.317], [10.015, 5.103, 11.275], [10.363, 4.587, 13.788], [4.453, 9.65, 7.063], [5.589, 4.473, 15.674], [8.537, 1.467, 6.614], [8.601, 7.136, 10.917], [3.482, 5.123, 11.861], [7.376, 3.233, 5.301], [0.946, 4.693, 7.303], [1.94, 0.233, 11.782], [5.892, 0.117, 10.927], [6.876, 3.673, 9.224], [5.668, 2.308, 6.826], [5.067, 8.11, 14.328], [2.167, 2.798, 10.717], [7.638, 4.477, 6.342], [7.564, 4.716, 10.262], [6.964, 2.125, 9.699], [7.037, 1.801, 6.086], [3.736, 7.984, 9.122], [8.81, 0.735, 15.295], [10.309, 10.267, 9.811], [4.227, 7.091, 6.715], [0.634, 2.072, 6.894], [2.06, 8.692, 7.196], [10.041, 8.761, 12.687], [4.423, 4.675, 13.082], [5.905, 8.092, 10.671], [3.537, 7.494, 14.202], [0.994, 3.126, 11.793], [1.968, 5.478, 12.443], [10.15, 5.696, 7.327], [8.732, 7.832, 12.384], [1.544, 3.213, 7.632], [5.978, 0.838, 9.473], [6.539, 0.26, 5.709], [0.088, 8.867, 9.028], [5.784, 6.479, 8.692], [7.687, 3.846, 7.84], [4.573, 2.698, 7.952], [6.116, 9.245, 11.761], [4.895, 7.159, 9.879], [0.469, 8.68, 7.446], [9.09, 5.178, 6.201], [7.559, 8.941, 12.414], [5.279, 3.87, 8.867], [5.164, 9.138, 13.055], [10.352, 9.984, 6.671], [2.567, 9.363, 12.386], [9.776, 10.379, 12.609], [9.738, 0.863, 8.801], [0.591, 4.582, 12.328], [5.798, 6.813, 7.084], [8.887, 5.675, 10.289], [4.536, 1.378, 8.908], [9.944, 0.983, 7.201], [3.575, 8.362, 7.533], [8.766, 6.781, 13.583], [6.461, 5.6, 6.255], [8.796, 0.55, 13.671], [6.073, 9.755, 6.926], [6.02, 6.813, 14.172], [9.519, 5.755, 8.82], [6.605, 8.215, 6.774], [3.15, 3.108, 7.291], [6.627, 10.364, 8.342], [1.504, 2.949, 9.22], [10.481, 7.232, 6.929], [5.597, 1.186, 22.744], [9.914, 10.228, 15.93], [2.094, 7.907, 24.134], [2.092, 9.161, 22.551], [10.694, 0.172, 20.938], [7.343, 5.323, 23.034], [1.051, 7.832, 14.841], [2.097, 6.436, 22.746], [7.343, 3.948, 24.504], [9.091, 9.163, 22.551], [10.844, 5.324, 23.034], [5.596, 2.656, 24.136], [7.258, 4.46, 13.27], [1.962, 3.91, 20.274], [10.972, 1.112, 19.159], [10.876, 5.031, 21.015], [9.094, 6.438, 22.744], [7.479, 2.832, 20.36], [2.309, 1.747, 19.882], [2.097, 3.91, 22.554], [10.801, 4.655, 16.651], [7.19, 6.249, 17.787], [3.832, 6.421, 18.934], [3.431, 0.188, 19.205], [0.972, 9.317, 16.547], [3.846, 1.508, 24.562], [3.844, 3.949, 24.512], [8.698, 3.51, 18.1], [9.148, 4.138, 20.343], [10.839, 1.509, 24.561], [3.846, 6.759, 24.562], [7.325, 5.271, 20.757], [9.285, 5.925, 19.25], [5.518, 0.304, 16.404], [1.825, 6.038, 19.324], [7.344, 9.199, 24.509], [9.095, 1.191, 22.735], [5.594, 6.438, 22.742], [2.79, 3.908, 18.326], [10.842, 0.073, 23.035], [5.572, 3.775, 20.408], [7.343, 6.757, 24.561], [10.844, 6.759, 24.56], [5.6, 9.162, 22.549], [5.591, 3.911, 22.553], [3.844, 0.073, 23.034], [3.802, 1.016, 17.44], [10.629, 2.958, 19.824], [2.093, 1.186, 22.751], [5.597, 8.958, 20.368], [5.596, 7.907, 24.134], [5.58, 6.928, 19.905], [3.844, 9.2, 24.503], [9.094, 2.657, 24.13], [7.008, 1.294, 19.161], [3.802, 4.896, 20.742], [9.094, 3.915, 22.548], [7.349, 1.506, 24.558], [9.093, 7.908, 24.135], [10.843, 3.951, 24.505], [7.346, 0.071, 23.033], [3.412, 6.422, 16.982], [9.115, 2.32, 15.554], [7.041, 4.385, 17.147], [9.096, 9.535, 20.484], [3.783, 8.44, 19.205], [2.094, 2.659, 24.138], [7.174, -0.048, 20.867], [3.845, 5.321, 23.038], [10.839, 9.2, 24.506], [11.13, 7.389, 17.317], [10.454, 8.283, 19.834], [8.341, 4.933, 15.733], [9.955, 3.138, 16.873], [8.94, 0.462, 18.962], [5.796, 5.075, 14.049], [7.4, 0.3, 15.885], [5.062, 2.028, 19.819], [10.794, 6.841, 19.005], [7.344, 6.552, 19.469], [11.124, 1.965, 17.324], [2.714, 4.16, 15.396], [5.731, 10.2, 18.601], [4.761, 1.834, 15.357], [2.394, 9.953, 15.295], [0.731, 0.576, 12.814], [8.684, 5.123, 14.081], [1.608, 10.098, 18.286], [1.764, 5.864, 15.851], [3.984, 3.069, 16.838], [2.884, 1.491, 11.404], [5.207, 8.991, 15.651], [5.356, 4.571, 18.504], [4.155, 10.274, 20.975], [6.334, 2.28, 17.461], [7.644, 8.172, 20.0], [2.32, 8.766, 14.015]]}, "run_times": ["melt and quench of 2 cells with the learned potential PET-MAD, 64 runs (169 atoms): 3,075 to 6,263 s each on 4 vCPUs (AMD EPYC, Intel Xeon).", "r²SCAN relaxation, 128 runs (169 atoms): 196 to 2,552 s each on 16 vCPUs (AMD EPYC, Intel Xeon).", "HSE06 single point, 4 runs (169 atoms): 433 to 587 s each on 16 vCPUs (AMD EPYC)."]}